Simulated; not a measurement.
{"formula": "Sc3Pd2Al3Si", "space_group": "P-62m", "property": "optical response and colour of a metal", "method": {"name": "r²SCAN", "program": "dft", "known_error": "In our tests on 21 metals, its reflectance near 633 nm missed the measured one by 4 percentage points in the median, but by 19 to 28 in copper, TiN and AuAl₂, and in an earlier test by 38 in VN."}, "notes": ["The spectrum is that of independent particles, without local fields or spin–orbit coupling. The free electrons' damping isn't calculated, but taken as 0.1 eV. The transitions between bands are smeared by 0.1 eV, and their lifetimes, which would smooth peaks and dips, are left out.", "A reflectance is a flat surface's at normal incidence, and the colour is that of its mirror reflection in daylight. They and ε are means over polarisations. The film is free-standing and has that mean ε, and the sunlight is AM1.5G. The sphere is far smaller than the wavelength, and a value for a range is a mean over photon energy.", "The lowest plasmon is taken as the first energy at which ε₁ rises through zero with an ε₂ under 2, or under 5 if that zero is sharp. The strongest peak of energy loss can lie far higher. Over 8 eV ε₁ often grazes zero, so the plasmon can be many eV wide, and another zero could have counted. Its energy hasn't been tested against measurement."], "values": {"unscreened_plasma_energy_of_free_electrons_eV": 3.2, "least_unscreened_plasma_energy_over_polarisations_eV": 2.68, "polarisation_of_plasmon_and_onset": "along c", "lowest_plasmon_eV": 13.83, "interband_onset_eV": null, "reflectance_percent": {"450 nm": 53, "550 nm": 56, "633 nm": 59, "650 nm": 59}, "permittivity_at_633_nm": {"ε1": -3.5, "ε2": 21}, "interband_ε2": {"0.5 eV": 67, "0.75 eV": 41, "1 eV": 39, "1.25 eV": 43, "1.5 eV": 36, "2 eV": 21, "3 eV": 12, "5 eV": 8.9}, "plasmonic_quality_−ε1/ε2_at_633_nm": 0.17, "colour_CIELAB": {"L*": 80, "a*": 1, "b*": 4, "C*": 4}, "sunlight_absorbed_by_an_opaque_piece_percent": 40, "daylight_through_a_10_nm_film_percent": 24, "width_of_hyperbolic_range_eV": 0.0, "absorption_of_a_small_sphere_in_water_um2_per_um3": {"400 to 700 nm": 17, "700 to 1350 nm": 4.0}, "mean_interband_ε2_from_800_to_2500_nm": 43}, "structure": {"cell": {"a": 7.105, "c": 3.606}, "sites": [["Sc", "3f", 0.3954, 0, 0], ["Pd", "2d", "1/3", "2/3", 0.5], ["Al", "3g", 0.7378, 0, 0.5], ["Si", "1a", 0, 0, 0]], "relaxed_in": "r²SCAN", "starting_structure": "a calculated one from the Open Quantum Materials Database"}, "ground_state": {"method": "r²SCAN", "program": "dft", "energy_above_hull_meV_per_atom": 112, "magnetic_order": "none"}, "notes_on_the_results": {"notes": ["The free electrons' plasma energy is 3.20 eV (2.7 across c and 4.1 along c). The plasmon is given for light polarised along c, where the crystal conducts best. That polarisation's ε₁ first rises through zero at 0.75 eV, but with an ε₂ of 49 that is too damped to count as a plasmon. The lowest zero that is sharp, or has little loss, is the plasmon at 13.83 eV.", "Up to 8 eV, the mean ε₂ of the transitions between bands has a local peak of 13 at 4.5 eV. For light polarised along c, the ε₂ of the transitions between bands is already over 1 at 0.3 eV, the lowest energy that is looked at, so no onset is given. A clear window, in which it stays under 1 just above the plasmon, is looked for only where the plasmon lies under 5 eV.", "At 633 nm, by axis, ε is 0.53 + 22i across c and −12 + 19i along c. Depending on the polarisation, it reflects 55% across c and 67% along c, a contrast of 12 points.", "Between 0.5 and 5 eV, a small sphere of it in water absorbs with its most prominent peak at 4.00 eV, where its cross-section for each volume is 42 μm² per μm³ and ε is −0.82 + 9.2i. By 5 eV that cross-section has risen further, to 60. The sphere's plasmon needs ε₁ near −3.5 and a small ε₂.", "From 3.06 eV to 3.38 eV, ε₁ is negative for one polarisation and positive for another, and that is the widest of several such stretches. But to count as hyperbolic it has to be larger in size than ε₂ in both, and no such range is 0.05 eV wide. Within that stretch it comes nearest at 3.20 eV, where ε is 2.0 + 13i across c and −3.3 + 11i along c."]}, "run_times": {"this_property": ["r²SCAN single point with independent-particle optics (9 atoms, 432 k-points, 115 bands, k·p interpolation between the k-points): 2.9 min on 4 vCPUs (Intel Xeon)."]}}